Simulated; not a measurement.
{"series": "A molecule breaks one of a surface atom's bonds (the etchant: HF; the surface: Si(100)-(2×1), with one H on each dimer atom; the site: 1; the bond: to H; the atom's end groups: H; the atom's bonds to the solid: 3)", "what_changes": "the proton's relay", "about": "These values are gathered from the members' own records, and the series may have further members that aren't given here. A pair of members is compared in the methods that have both. The methods disagree on it if two put it in opposite orders, each by more than any stated margin, and it's otherwise too close to tell if one is within that margin. Signs are counted likewise. A percentage is null where the mean size is within the margin. Agreement between methods doesn't show that they're right.", "quantities": [{"quantity": "the barrier from the lowest earlier minimum on the surface to the saddle, in eV", "methods_and_checks": ["Plane-wave PAW DFT on slabs in the DFT code, with no zero-point terms. A learned potential proposed the structures, r²SCAN+rVV10 converged them, and any other method is a single point on those. Where 17 saddles from the same search were set against experiments, mostly for small molecules on silicon and metals, r²SCAN+rVV10's energy from the gas was off by 0.38 eV on average (70% of their mean size), and too low in 16. Against seven measured activation energies of eliminations from silanes, halodisilanes and germanes in the gas, r²SCAN+rVV10 with zero-point terms was off by 0.18 eV on average (8%), and missed our mark on the changes between like reactions (0.28 eV off, or about 100% of their mean size). On those molecules ωB97M-V (7%) and CCSD(T) (5%) met our marks. The highest step of one atom's removal didn't predict the measured activation energies of eight whole etches of Si and SiO₂, and missed our mark. Three of those, all by halogens or their atoms, had a stage for which no path to a stable product was found, and the other five were off by 0.8 eV on average (about 80%). RPBE has no dispersion term, so can put a state that dispersion binds, as it does a large adsorbed molecule, far too high. The methods' agreement is therefore also counted without it. A value “on a cluster” is a hybrid's on the slab, corrected to the named method on a cluster that is cut from it, and so isn't independent of that hybrid's."], "members": [{"member": "HF", "note": "Its own record lists a doubt.", "r²SCAN+rVV10": 1.17, "CCSD(T) on a cluster": 1.62, "HSE06-D3(BJ)": 1.33, "rev-vdW-DF2": 1.05, "RPBE": 1.2, "ωB97M-V": 1.45}, {"member": "H₂O", "note": "Its own record lists a doubt.", "r²SCAN+rVV10": 1.09, "CCSD(T) on a cluster": 1.48, "HSE06-D3(BJ)": 1.21, "rev-vdW-DF2": 1.03, "RPBE": 1.04, "ωB97M-V": 1.37}, {"member": "NH₃", "note": "Only a later part of the step has a saddle."}, {"member": "none", "note": "Its own record lists a doubt.", "r²SCAN+rVV10": 1.32, "CCSD(T) on a cluster": 1.63, "HSE06-D3(BJ)": 1.45, "rev-vdW-DF2": 1.24, "RPBE": 1.33, "ωB97M-V": 1.5}], "agreement": {"margin": 0.03, "all methods but CCSD(T) on a cluster and RPBE": {"on_each_member's_sign": {"agree": 3, "disagree": 0}, "on_each_pair's_order": {"agree": 2, "disagree": 0, "too_close_to_tell": 1}}, "all methods": {"on_each_member's_sign": {"agree": 3, "disagree": 0}, "on_each_pair's_order": {"agree": 1, "disagree": 0, "too_close_to_tell": 2}}, "HSE06-D3(BJ) against r²SCAN+rVV10": {"on_each_member's_sign": {"agree": 3, "disagree": 0}, "on_each_pair's_order": {"agree": 3, "disagree": 0}, "mean_difference": 0.137, "mean_absolute_difference_as_percent_of_the_mean_size": 11.5, "mean_absolute_difference_in_changes_between_members_as_percent_of_their_mean_size": 17.4}, "rev-vdW-DF2 against r²SCAN+rVV10": {"on_each_member's_sign": {"agree": 3, "disagree": 0}, "on_each_pair's_order": {"agree": 2, "disagree": 0, "too_close_to_tell": 1}, "mean_difference": -0.0867, "mean_absolute_difference_as_percent_of_the_mean_size": 7.3, "mean_absolute_difference_in_changes_between_members_as_percent_of_their_mean_size": 26.1}, "ωB97M-V against r²SCAN+rVV10": {"on_each_member's_sign": {"agree": 3, "disagree": 0}, "on_each_pair's_order": {"agree": 3, "disagree": 0}, "mean_difference": 0.247, "mean_absolute_difference_as_percent_of_the_mean_size": 20.7, "mean_absolute_difference_in_changes_between_members_as_percent_of_their_mean_size": 43.5}, "CCSD(T) on a cluster against r²SCAN+rVV10": {"on_each_member's_sign": {"agree": 3, "disagree": 0}, "on_each_pair's_order": {"agree": 2, "disagree": 0, "too_close_to_tell": 1}, "mean_difference": 0.383, "mean_absolute_difference_as_percent_of_the_mean_size": 32.1, "mean_absolute_difference_in_changes_between_members_as_percent_of_their_mean_size": 60.9}, "RPBE against r²SCAN+rVV10": {"on_each_member's_sign": {"agree": 3, "disagree": 0}, "on_each_pair's_order": {"agree": 3, "disagree": 0}, "mean_difference": -0.00333, "mean_absolute_difference_as_percent_of_the_mean_size": 2.5, "mean_absolute_difference_in_changes_between_members_as_percent_of_their_mean_size": 34.8}}}, {"quantity": "the largest rise on the whole way from the reactants to the products, any desorption included, in eV", "methods_and_checks": ["Plane-wave PAW DFT on slabs in the DFT code, with no zero-point terms. A learned potential proposed the structures, r²SCAN+rVV10 converged them, and any other method is a single point on those. Where 17 saddles from the same search were set against experiments, mostly for small molecules on silicon and metals, r²SCAN+rVV10's energy from the gas was off by 0.38 eV on average (70% of their mean size), and too low in 16. Against seven measured activation energies of eliminations from silanes, halodisilanes and germanes in the gas, r²SCAN+rVV10 with zero-point terms was off by 0.18 eV on average (8%), and missed our mark on the changes between like reactions (0.28 eV off, or about 100% of their mean size). On those molecules ωB97M-V (7%) and CCSD(T) (5%) met our marks. The highest step of one atom's removal didn't predict the measured activation energies of eight whole etches of Si and SiO₂, and missed our mark. Three of those, all by halogens or their atoms, had a stage for which no path to a stable product was found, and the other five were off by 0.8 eV on average (about 80%). RPBE has no dispersion term, so can put a state that dispersion binds, as it does a large adsorbed molecule, far too high. The methods' agreement is therefore also counted without it. A value “on a cluster” is a hybrid's on the slab, corrected to the named method on a cluster that is cut from it, and so isn't independent of that hybrid's."], "members": [{"member": "HF", "note": "Its own record lists a doubt.", "r²SCAN+rVV10": 1.17, "CCSD(T) on a cluster": 1.62, "HSE06-D3(BJ)": 1.33, "rev-vdW-DF2": 1.05, "RPBE": 1.2, "ωB97M-V": 1.45}, {"member": "H₂O", "note": "Its own record lists a doubt.", "r²SCAN+rVV10": 1.09, "CCSD(T) on a cluster": 1.48, "HSE06-D3(BJ)": 1.21, "rev-vdW-DF2": 1.03, "RPBE": 1.1, "ωB97M-V": 1.37}, {"member": "NH₃", "note": "Only a later part of the step has a saddle."}, {"member": "none", "note": "Its own record lists a doubt.", "r²SCAN+rVV10": 1.32, "CCSD(T) on a cluster": 1.63, "HSE06-D3(BJ)": 1.45, "rev-vdW-DF2": 1.24, "RPBE": 1.37, "ωB97M-V": 1.5}], "agreement": {"margin": 0.03, "all methods but CCSD(T) on a cluster and RPBE": {"on_each_member's_sign": {"agree": 3, "disagree": 0}, "on_each_pair's_order": {"agree": 2, "disagree": 0, "too_close_to_tell": 1}}, "all methods": {"on_each_member's_sign": {"agree": 3, "disagree": 0}, "on_each_pair's_order": {"agree": 1, "disagree": 0, "too_close_to_tell": 2}}, "HSE06-D3(BJ) against r²SCAN+rVV10": {"on_each_member's_sign": {"agree": 3, "disagree": 0}, "on_each_pair's_order": {"agree": 3, "disagree": 0}, "mean_difference": 0.137, "mean_absolute_difference_as_percent_of_the_mean_size": 11.5, "mean_absolute_difference_in_changes_between_members_as_percent_of_their_mean_size": 17.4}, "rev-vdW-DF2 against r²SCAN+rVV10": {"on_each_member's_sign": {"agree": 3, "disagree": 0}, "on_each_pair's_order": {"agree": 2, "disagree": 0, "too_close_to_tell": 1}, "mean_difference": -0.0867, "mean_absolute_difference_as_percent_of_the_mean_size": 7.3, "mean_absolute_difference_in_changes_between_members_as_percent_of_their_mean_size": 26.1}, "ωB97M-V against r²SCAN+rVV10": {"on_each_member's_sign": {"agree": 3, "disagree": 0}, "on_each_pair's_order": {"agree": 3, "disagree": 0}, "mean_difference": 0.247, "mean_absolute_difference_as_percent_of_the_mean_size": 20.7, "mean_absolute_difference_in_changes_between_members_as_percent_of_their_mean_size": 43.5}, "CCSD(T) on a cluster against r²SCAN+rVV10": {"on_each_member's_sign": {"agree": 3, "disagree": 0}, "on_each_pair's_order": {"agree": 2, "disagree": 0, "too_close_to_tell": 1}, "mean_difference": 0.383, "mean_absolute_difference_as_percent_of_the_mean_size": 32.1, "mean_absolute_difference_in_changes_between_members_as_percent_of_their_mean_size": 60.9}, "RPBE against r²SCAN+rVV10": {"on_each_member's_sign": {"agree": 3, "disagree": 0}, "on_each_pair's_order": {"agree": 3, "disagree": 0}, "mean_difference": 0.03, "mean_absolute_difference_as_percent_of_the_mean_size": 2.5, "mean_absolute_difference_in_changes_between_members_as_percent_of_their_mean_size": 17.4}}}, {"quantity": "the saddle's energy from the gas, in eV", "methods_and_checks": ["Plane-wave PAW DFT on slabs in the DFT code, with no zero-point terms. A learned potential proposed the structures, r²SCAN+rVV10 converged them, and any other method is a single point on those. Where 17 saddles from the same search were set against experiments, mostly for small molecules on silicon and metals, r²SCAN+rVV10's energy from the gas was off by 0.38 eV on average (70% of their mean size), and too low in 16. Against seven measured activation energies of eliminations from silanes, halodisilanes and germanes in the gas, r²SCAN+rVV10 with zero-point terms was off by 0.18 eV on average (8%), and missed our mark on the changes between like reactions (0.28 eV off, or about 100% of their mean size). On those molecules ωB97M-V (7%) and CCSD(T) (5%) met our marks. The highest step of one atom's removal didn't predict the measured activation energies of eight whole etches of Si and SiO₂, and missed our mark. Three of those, all by halogens or their atoms, had a stage for which no path to a stable product was found, and the other five were off by 0.8 eV on average (about 80%). RPBE has no dispersion term, so can put a state that dispersion binds, as it does a large adsorbed molecule, far too high. The methods' agreement is therefore also counted without it. A value “on a cluster” is a hybrid's on the slab, corrected to the named method on a cluster that is cut from it, and so isn't independent of that hybrid's."], "members": [{"member": "HF", "note": "Its own record lists a doubt.", "r²SCAN+rVV10": 0.59, "CCSD(T) on a cluster": 1.17, "HSE06-D3(BJ)": 0.86, "rev-vdW-DF2": 0.57, "RPBE": 1.18, "ωB97M-V": 0.95}, {"member": "H₂O", "note": "Its own record lists a doubt.", "r²SCAN+rVV10": 0.32, "CCSD(T) on a cluster": 0.83, "HSE06-D3(BJ)": 0.55, "rev-vdW-DF2": 0.37, "RPBE": 1.1, "ωB97M-V": 0.65}, {"member": "NH₃", "note": "Only a later part of the step has a saddle."}, {"member": "none", "note": "Its own record lists a doubt.", "r²SCAN+rVV10": 1.09, "CCSD(T) on a cluster": 1.45, "HSE06-D3(BJ)": 1.26, "rev-vdW-DF2": 1.05, "RPBE": 1.37, "ωB97M-V": 1.29}], "agreement": {"margin": 0.03, "all methods but CCSD(T) on a cluster and RPBE": {"on_each_member's_sign": {"agree": 3, "disagree": 0}, "on_each_pair's_order": {"agree": 3, "disagree": 0}}, "all methods": {"on_each_member's_sign": {"agree": 3, "disagree": 0}, "on_each_pair's_order": {"agree": 3, "disagree": 0}}, "HSE06-D3(BJ) against r²SCAN+rVV10": {"on_each_member's_sign": {"agree": 3, "disagree": 0}, "on_each_pair's_order": {"agree": 3, "disagree": 0}, "mean_difference": 0.223, "mean_absolute_difference_as_percent_of_the_mean_size": 33.5, "mean_absolute_difference_in_changes_between_members_as_percent_of_their_mean_size": 13.0}, "rev-vdW-DF2 against r²SCAN+rVV10": {"on_each_member's_sign": {"agree": 3, "disagree": 0}, "on_each_pair's_order": {"agree": 3, "disagree": 0}, "mean_difference": -0.00333, "mean_absolute_difference_as_percent_of_the_mean_size": 5.5, "mean_absolute_difference_in_changes_between_members_as_percent_of_their_mean_size": 11.7}, "ωB97M-V against r²SCAN+rVV10": {"on_each_member's_sign": {"agree": 3, "disagree": 0}, "on_each_pair's_order": {"agree": 3, "disagree": 0}, "mean_difference": 0.297, "mean_absolute_difference_as_percent_of_the_mean_size": 44.5, "mean_absolute_difference_in_changes_between_members_as_percent_of_their_mean_size": 20.8}, "CCSD(T) on a cluster against r²SCAN+rVV10": {"on_each_member's_sign": {"agree": 3, "disagree": 0}, "on_each_pair's_order": {"agree": 3, "disagree": 0}, "mean_difference": 0.483, "mean_absolute_difference_as_percent_of_the_mean_size": 72.5, "mean_absolute_difference_in_changes_between_members_as_percent_of_their_mean_size": 28.6}, "RPBE against r²SCAN+rVV10": {"on_each_member's_sign": {"agree": 3, "disagree": 0}, "on_each_pair's_order": {"agree": 3, "disagree": 0}, "mean_difference": 0.55, "mean_absolute_difference_as_percent_of_the_mean_size": 82.5, "mean_absolute_difference_in_changes_between_members_as_percent_of_their_mean_size": 64.9}}}, {"quantity": "the adsorption energy, in eV", "methods_and_checks": ["Plane-wave PAW DFT on slabs in the DFT code, with no zero-point terms. A learned potential proposed the structures, r²SCAN+rVV10 converged them, and any other method is a single point on those. Where 17 saddles from the same search were set against experiments, mostly for small molecules on silicon and metals, r²SCAN+rVV10's energy from the gas was off by 0.38 eV on average (70% of their mean size), and too low in 16. Against seven measured activation energies of eliminations from silanes, halodisilanes and germanes in the gas, r²SCAN+rVV10 with zero-point terms was off by 0.18 eV on average (8%), and missed our mark on the changes between like reactions (0.28 eV off, or about 100% of their mean size). On those molecules ωB97M-V (7%) and CCSD(T) (5%) met our marks. The highest step of one atom's removal didn't predict the measured activation energies of eight whole etches of Si and SiO₂, and missed our mark. Three of those, all by halogens or their atoms, had a stage for which no path to a stable product was found, and the other five were off by 0.8 eV on average (about 80%). RPBE has no dispersion term, so can put a state that dispersion binds, as it does a large adsorbed molecule, far too high. The methods' agreement is therefore also counted without it. A value “on a cluster” is a hybrid's on the slab, corrected to the named method on a cluster that is cut from it, and so isn't independent of that hybrid's."], "members": [{"member": "HF", "note": "Its own record lists a doubt.", "CCSD(T) on a cluster": -0.45, "HSE06-D3(BJ)": -0.47, "rev-vdW-DF2": -0.48, "RPBE": -0.01, "ωB97M-V": -0.5}, {"member": "H₂O", "note": "Its own record lists a doubt.", "r²SCAN+rVV10": -0.77, "CCSD(T) on a cluster": -0.65, "HSE06-D3(BJ)": -0.66, "rev-vdW-DF2": -0.66, "RPBE": 0.06, "ωB97M-V": -0.72}, {"member": "NH₃", "note": "Its own record lists a doubt. Its path starts with one bond already parted, for which no saddle was located.", "CCSD(T) on a cluster": -0.82, "HSE06-D3(BJ)": -0.87, "rev-vdW-DF2": -0.86, "RPBE": -0.26, "ωB97M-V": -0.88}, {"member": "none", "note": "Its own record lists a doubt.", "r²SCAN+rVV10": -0.23, "CCSD(T) on a cluster": -0.19, "HSE06-D3(BJ)": -0.18, "rev-vdW-DF2": -0.19, "RPBE": 0.04, "ωB97M-V": -0.21}]}, {"quantity": "the reaction energy, in eV", "methods_and_checks": ["Plane-wave PAW DFT on slabs in the DFT code, with no zero-point terms. A learned potential proposed the structures, r²SCAN+rVV10 converged them, and any other method is a single point on those. Where 17 saddles from the same search were set against experiments, mostly for small molecules on silicon and metals, r²SCAN+rVV10's energy from the gas was off by 0.38 eV on average (70% of their mean size), and too low in 16. Against seven measured activation energies of eliminations from silanes, halodisilanes and germanes in the gas, r²SCAN+rVV10 with zero-point terms was off by 0.18 eV on average (8%), and missed our mark on the changes between like reactions (0.28 eV off, or about 100% of their mean size). On those molecules ωB97M-V (7%) and CCSD(T) (5%) met our marks. The highest step of one atom's removal didn't predict the measured activation energies of eight whole etches of Si and SiO₂, and missed our mark. Three of those, all by halogens or their atoms, had a stage for which no path to a stable product was found, and the other five were off by 0.8 eV on average (about 80%). RPBE has no dispersion term, so can put a state that dispersion binds, as it does a large adsorbed molecule, far too high. The methods' agreement is therefore also counted without it. A value “on a cluster” is a hybrid's on the slab, corrected to the named method on a cluster that is cut from it, and so isn't independent of that hybrid's. A relay comes back unchanged, so it can't change this energy. Any differences here only show which forms of the surface and the product each case's search found."], "members": [{"member": "HF", "note": "Its own record lists a doubt.", "r²SCAN+rVV10": -1.02, "CCSD(T) on a cluster": -0.91, "HSE06-D3(BJ)": -0.85, "rev-vdW-DF2": -0.98, "RPBE": -0.85}, {"member": "H₂O", "note": "Its own record lists a doubt.", "r²SCAN+rVV10": -1.02, "CCSD(T) on a cluster": -0.91, "HSE06-D3(BJ)": -0.85, "rev-vdW-DF2": -0.98, "RPBE": -0.85}, {"member": "NH₃", "note": "Its own record lists a doubt.", "r²SCAN+rVV10": -1.02, "CCSD(T) on a cluster": -0.91, "HSE06-D3(BJ)": -0.85, "rev-vdW-DF2": -0.98, "RPBE": -0.85}, {"member": "none", "note": "Its own record lists a doubt.", "r²SCAN+rVV10": -1.02, "CCSD(T) on a cluster": -0.91, "HSE06-D3(BJ)": -0.85, "rev-vdW-DF2": -0.98, "RPBE": -0.85}]}]}